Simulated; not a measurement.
{"series": "Ions by the loss of X from Cu(vtms)X, in the gas", "what_changes": "the ligand X", "about": "These values are gathered from the members' own records, and the series may have further members that aren't given here. A pair of members is compared in the methods that have both. The methods disagree on it if two put it in opposite orders, each by more than any stated margin, and it's otherwise too close to tell if one is within that margin. Signs are counted likewise. A percentage is null where the mean size is within the margin. Agreement between methods doesn't show that they're right.", "quantities": [{"quantity": "the threshold at 0 K of dissociative attachment, with the electron on what is lost, in eV", "methods_and_checks": ["A threshold is the least energy that an electron has to bring for the parts at rest, with no barrier or resonance calculated, and a negative one means that the step gives out energy. Single points in PySCF, in a triple-zeta basis with diffuse functions (quadruple zeta for CCSD(T)), on ωB97X-D3(BJ) structures, with a shared spin–orbit shift and, unless the value is vertical, zero-point energy. A member may never have been made. Each ion has the lowest form that any start reached. Other isomers weren't searched for, and may lie lower. Thresholds of attachment aren't checked against measurements."], "members": [{"member": "e⁻ + CuH(vtms) → Cu(vtms) + H⁻ (X = H)", "ωB97M-V": 2.81, "PBE0-D3(BJ)": 2.82, "r²SCAN-D4": 2.96, "B2GP-PLYP-D3(BJ)": 3.05, "CCSD(T)": 2.89}, {"member": "e⁻ + CuF(vtms) → Cu(vtms) + F⁻ (X = F)", "ωB97M-V": 2.4, "PBE0-D3(BJ)": 2.38, "r²SCAN-D4": 2.64, "B2GP-PLYP-D3(BJ)": 2.51}, {"member": "e⁻ + CuCl(vtms) → Cu(vtms) + Cl⁻ (X = Cl)", "ωB97M-V": 1.58, "PBE0-D3(BJ)": 1.58, "r²SCAN-D4": 1.72, "B2GP-PLYP-D3(BJ)": 1.69}, {"member": "e⁻ + Cu(hfac)(vtms) → Cu(vtms) + hfac⁻ (X = hfac, hexafluoroacetylacetonato)", "ωB97M-V": 1.15, "PBE0-D3(BJ)": 1.12, "r²SCAN-D4": 1.36, "B2GP-PLYP-D3(BJ)": 1.35}], "agreement": {"margin": 0.05, "all methods": {"on_each_member's_sign": {"agree": 4, "disagree": 0}, "on_each_pair's_order": {"agree": 6, "disagree": 0}}, "PBE0-D3(BJ) against ωB97M-V": {"on_each_member's_sign": {"agree": 4, "disagree": 0}, "on_each_pair's_order": {"agree": 6, "disagree": 0}, "mean_difference": -0.01, "mean_absolute_difference_as_percent_of_the_mean_size": 0.8, "mean_absolute_difference_in_changes_between_members_as_percent_of_their_mean_size": 2.4}, "r²SCAN-D4 against ωB97M-V": {"on_each_member's_sign": {"agree": 4, "disagree": 0}, "on_each_pair's_order": {"agree": 6, "disagree": 0}, "mean_difference": 0.185, "mean_absolute_difference_as_percent_of_the_mean_size": 9.3, "mean_absolute_difference_in_changes_between_members_as_percent_of_their_mean_size": 6.2}, "B2GP-PLYP-D3(BJ) against ωB97M-V": {"on_each_member's_sign": {"agree": 4, "disagree": 0}, "on_each_pair's_order": {"agree": 6, "disagree": 0}, "mean_difference": 0.165, "mean_absolute_difference_as_percent_of_the_mean_size": 8.3, "mean_absolute_difference_in_changes_between_members_as_percent_of_their_mean_size": 8.3}}}, {"quantity": "the threshold at 0 K of dissociative ionisation, in eV", "methods_and_checks": ["A threshold is the least energy that an electron has to bring for the parts at rest, with no barrier or resonance calculated, and a negative one means that the step gives out energy. Single points in PySCF, in a triple-zeta basis with diffuse functions (quadruple zeta for CCSD(T)), on ωB97X-D3(BJ) structures, with a shared spin–orbit shift and, unless the value is vertical, zero-point energy. A member may never have been made. Each ion has the lowest form that any start reached. Other isomers weren't searched for, and may lie lower. The check that follows covers only the members that are marked as within it. On 16 measured thresholds of dissociative ionisation (of halomethanes, three hydrides and three carbonyls), ωB97M-V is off by a mean of 0.25 eV (2.1%), which passes the limit of 3% that was set beforehand, as do its trends."], "members": [{"member": "e⁻ + CuH(vtms) → Cu(vtms)⁺ (rearranged) + H + 2 e⁻ (X = H)", "note": "Cu(vtms)⁺ has 1 new Cu–C contact at a bonding distance (2.27 Å). So this value isn't comparable with an intact ion's.", "ωB97M-V": 8.89, "PBE0-D3(BJ)": 8.81, "r²SCAN-D4": 9.15, "B2GP-PLYP-D3(BJ)": 8.95, "CCSD(T)": 8.97}, {"member": "e⁻ + CuF(vtms) → Cu(vtms)⁺ (rearranged) + F + 2 e⁻ (X = F)", "note": "Cu(vtms)⁺ has 1 new Cu–C contact at a bonding distance (2.27 Å). So this value isn't comparable with an intact ion's.", "ωB97M-V": 11.06, "PBE0-D3(BJ)": 11.0, "r²SCAN-D4": 11.44, "B2GP-PLYP-D3(BJ)": 11.25}, {"member": "e⁻ + CuCl(vtms) → Cu(vtms)⁺ (rearranged) + Cl + 2 e⁻ (X = Cl)", "note": "Cu(vtms)⁺ has 1 new Cu–C contact at a bonding distance (2.27 Å). So this value isn't comparable with an intact ion's.", "ωB97M-V": 10.49, "PBE0-D3(BJ)": 10.51, "r²SCAN-D4": 10.8, "B2GP-PLYP-D3(BJ)": 10.59}, {"member": "e⁻ + Cu(hfac)(vtms) → Cu(vtms)⁺ (rearranged) + hfac + 2 e⁻ (X = hfac, hexafluoroacetylacetonato)", "note": "Cu(vtms)⁺ has 1 new Cu–C contact at a bonding distance (2.27 Å). So this value isn't comparable with an intact ion's.", "ωB97M-V": 10.47, "PBE0-D3(BJ)": 10.51, "r²SCAN-D4": 10.88, "B2GP-PLYP-D3(BJ)": 10.91}], "agreement": {"margin": 0.05, "all methods": {"on_each_member's_sign": {"agree": 4, "disagree": 0}, "on_each_pair's_order": {"agree": 5, "disagree": 0, "too_close_to_tell": 1}}, "PBE0-D3(BJ) against ωB97M-V": {"on_each_member's_sign": {"agree": 4, "disagree": 0}, "on_each_pair's_order": {"agree": 5, "disagree": 0, "too_close_to_tell": 1}, "mean_difference": -0.02, "mean_absolute_difference_as_percent_of_the_mean_size": 0.5, "mean_absolute_difference_in_changes_between_members_as_percent_of_their_mean_size": 6.7}, "r²SCAN-D4 against ωB97M-V": {"on_each_member's_sign": {"agree": 4, "disagree": 0}, "on_each_pair's_order": {"agree": 5, "disagree": 0, "too_close_to_tell": 1}, "mean_difference": 0.34, "mean_absolute_difference_as_percent_of_the_mean_size": 3.3, "mean_absolute_difference_in_changes_between_members_as_percent_of_their_mean_size": 8.0}, "B2GP-PLYP-D3(BJ) against ωB97M-V": {"on_each_member's_sign": {"agree": 4, "disagree": 0}, "on_each_pair's_order": {"agree": 5, "disagree": 0, "too_close_to_tell": 1}, "mean_difference": 0.197, "mean_absolute_difference_as_percent_of_the_mean_size": 1.9, "mean_absolute_difference_in_changes_between_members_as_percent_of_their_mean_size": 18.8}}}, {"quantity": "the threshold at 0 K of dissociative attachment, with the electron on what remains, in eV", "methods_and_checks": ["A threshold is the least energy that an electron has to bring for the parts at rest, with no barrier or resonance calculated, and a negative one means that the step gives out energy. Single points in PySCF, in a triple-zeta basis with diffuse functions (quadruple zeta for CCSD(T)), on ωB97X-D3(BJ) structures, with a shared spin–orbit shift and, unless the value is vertical, zero-point energy. A member may never have been made. Each ion has the lowest form that any start reached. Other isomers weren't searched for, and may lie lower. Thresholds of attachment aren't checked against measurements."], "members": [{"member": "e⁻ + CuH(vtms) → Cu(vtms)⁻ (as loosely held pieces) + H (X = H)", "note": "Cu(vtms)⁻ has 2 stretched or broken Cu–C bonds (4.19, 5.39 Å). Without the long bonds, its pieces are Cu (Hirshfeld charge -0.80) and C5H12Si (Hirshfeld charge -0.20). So this value isn't comparable with an intact ion's.", "ωB97M-V": 2.6, "PBE0-D3(BJ)": 2.44, "r²SCAN-D4": 2.8, "B2GP-PLYP-D3(BJ)": 2.63, "CCSD(T)": 2.58}, {"member": "e⁻ + CuF(vtms) → Cu(vtms)⁻ (as loosely held pieces) + F (X = F)", "note": "Cu(vtms)⁻ has 2 stretched or broken Cu–C bonds (4.19, 5.39 Å). Without the long bonds, its pieces are Cu (Hirshfeld charge -0.80) and C5H12Si (Hirshfeld charge -0.20). So this value isn't comparable with an intact ion's.", "ωB97M-V": 4.77, "PBE0-D3(BJ)": 4.63, "r²SCAN-D4": 5.09, "B2GP-PLYP-D3(BJ)": 4.93}, {"member": "e⁻ + CuCl(vtms) → Cu(vtms)⁻ (as loosely held pieces) + Cl (X = Cl)", "note": "Cu(vtms)⁻ has 2 stretched or broken Cu–C bonds (4.19, 5.39 Å). Without the long bonds, its pieces are Cu (Hirshfeld charge -0.80) and C5H12Si (Hirshfeld charge -0.20). So this value isn't comparable with an intact ion's.", "ωB97M-V": 4.19, "PBE0-D3(BJ)": 4.13, "r²SCAN-D4": 4.46, "B2GP-PLYP-D3(BJ)": 4.27}, {"member": "e⁻ + Cu(hfac)(vtms) → Cu(vtms)⁻ (as loosely held pieces) + hfac (X = hfac, hexafluoroacetylacetonato)", "note": "Cu(vtms)⁻ has 2 stretched or broken Cu–C bonds (4.19, 5.39 Å). Without the long bonds, its pieces are Cu (Hirshfeld charge -0.80) and C5H12Si (Hirshfeld charge -0.20). So this value isn't comparable with an intact ion's.", "ωB97M-V": 4.18, "PBE0-D3(BJ)": 4.14, "r²SCAN-D4": 4.54, "B2GP-PLYP-D3(BJ)": 4.59}], "agreement": {"margin": 0.05, "all methods": {"on_each_member's_sign": {"agree": 4, "disagree": 0}, "on_each_pair's_order": {"agree": 5, "disagree": 0, "too_close_to_tell": 1}}, "PBE0-D3(BJ) against ωB97M-V": {"on_each_member's_sign": {"agree": 4, "disagree": 0}, "on_each_pair's_order": {"agree": 5, "disagree": 0, "too_close_to_tell": 1}, "mean_difference": -0.1, "mean_absolute_difference_as_percent_of_the_mean_size": 2.5, "mean_absolute_difference_in_changes_between_members_as_percent_of_their_mean_size": 6.7}, "r²SCAN-D4 against ωB97M-V": {"on_each_member's_sign": {"agree": 4, "disagree": 0}, "on_each_pair's_order": {"agree": 5, "disagree": 0, "too_close_to_tell": 1}, "mean_difference": 0.287, "mean_absolute_difference_as_percent_of_the_mean_size": 7.3, "mean_absolute_difference_in_changes_between_members_as_percent_of_their_mean_size": 8.1}, "B2GP-PLYP-D3(BJ) against ωB97M-V": {"on_each_member's_sign": {"agree": 4, "disagree": 0}, "on_each_pair's_order": {"agree": 5, "disagree": 0, "too_close_to_tell": 1}, "mean_difference": 0.17, "mean_absolute_difference_as_percent_of_the_mean_size": 4.3, "mean_absolute_difference_in_changes_between_members_as_percent_of_their_mean_size": 18.7}}}]}